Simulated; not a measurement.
{"formula": "CuMn2O4", "space_group": "I4_1/amd", "property": "Bader charges", "method": {"name": "r²SCAN+U (U = 1.7 eV on Mn), with Bader's analysis of the density", "program": "our DFT code", "known_error": "In our tests on over 100 crystals, our DFT code's and VASP's mean charges of an element differed by 0.01 e in the median, and by about 0.3 e at most, in perchlorates, where our DFT code's match a calculation with all the electrons."}, "notes": ["A Bader charge is not an oxidation state: in a salt it's usually smaller, and in an alloy it also counts how the atoms share the space.", "Our own script averages the atoms' charges, and gives any maximum of the density on a bond between two like atoms of a non-metal or metalloid to those atoms.", "Electrons between the atoms, as in an electride, count as an atom's unless the density has a maximum there.", "The remaining notes are on the crystal's structure and ground state.", "r²SCAN binds monovalent Cu in oxides too weakly against divalent Cu and the metal, by about 0.1 eV for each Cu atom in our test against measurement. So it makes Cu₂O unstable against CuO and Cu, though the real one is stable.", "r²SCAN+U can choose the wrong magnetic order, or give one to a crystal that really has none.", "With a U, an order of the d orbitals can distort a crystal far more than it really does."], "caution": "The crystal's structure or ground state is in some doubt; see the notes after the results.", "structure": {"origin_choice": 2, "cell": {"a": 5.797, "c": 8.796}, "sites": [["Cu", "4a", 0, 0.75, 0.125], ["Mn", "8d", 0, 0, 0.5], ["O", "16h", 0, 0.0261, 0.2574]], "relaxed_in": "r²SCAN+U (U = 1.7 eV on Mn)", "starting_structure": "a calculated one from the Materials Project"}, "values": {"mean_charges_e": {"Cu": 1.06, "Mn": 1.83, "O": -1.18}, "mean_basin_volumes_Å3": {"Cu": 11.6, "Mn": 7.6, "O": 11.8}}, "ground_state": {"method": "r²SCAN+U", "program": "our DFT code", "energy_above_hull_meV_per_atom": 33, "magnetic_order": "ferrimagnetic", "kind_of_order_is_decided_in_this_method": false}, "notes_on_the_results": {"notes": ["The remaining notes are on the crystal's structure and ground state.", "The crystal's relaxation began in space group Fd-3m with 14 atoms in the primitive cell, and didn't keep that symmetry.", "The crystal comes out as a metal with its U, which suits insulators: a U favours moments, and an order of charges or orbitals that would open a gap can be missed."]}, "run_times": {"this_property": ["Our DFT code, r²SCAN+U single point with Bader charges (14 atoms, 600 k-points, spin-polarised): 25 s on 16 vCPUs (AMD EPYC)."]}}